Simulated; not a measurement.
{"material": "amorphous SiO₂/largely crystalline HfO₂ with an oxide layer of 75% Ba and 25% Po", "family": "dipole layers between amorphous silica and largely crystalline hafnia", "design": {"dopant": "Ba", "codopant": "Po", "share": 25}, "added_cations_1e14_per_cm2": {"Ba": 5.44, "Po": 1.81}, "method": "Learned potentials made this structure. NEP89 quenched the two films, and PET-MAD relaxed them, and then, with every mass set to 25 u, melted the middle of the stack at 5000 K, held it at 3200 K for 4.5 ps, cooled it to 1400 K in 9 ps and then to 100 K, and relaxed it. r²SCAN at 500 eV (PAW, Γ point, dipole correction) then relaxed it for up to 12 steps, towards 0.12 eV/Å. Atoms tagged 0 stayed where the potentials put them, and those tagged 2 moved as one body. The undoped stacks' and crystalline oxides' values were calculated beforehand in the DFT code, with the same PAW files. A threshold shift is the vacuum step of a blank, which is the same stack with a layer of HfO₂, less this stack's.", "check_against_measurements": "This method missed its check: for six elements, differences between mean shifts were 0.32 V off, where 0.25 was allowed and predicting no change gives 0.44. That supports a large change's direction, and not its size. The other quantities are unchecked. No measured shift was compared for Ba. No measured shift was compared for Po.", "limits": "There is no silicon channel, gate metal or fixed charge, and the layer was put at the interface by hand. The potentials have no explicit long-range electrostatics. PET-MAD's energies favour large dipoles more than r²SCAN's do, so it probably exaggerates differences between layers. The slab's free faces can set its gap. The melt's height is fixed by an assumed volume for each oxide, which the added thickness mostly repeats.", "note": "This is one small glass. Its step scatters from glass to glass by 0.6 to 1.2 V, depending on the layer, so only the mean of many is a prediction. A state's shares are as the DFT code divides it among the atoms, and another division would give other shares.", "zero_of_the_shifts": "The blank only adds HfO₂ to HfO₂, which should shift nothing, yet its vacuum step lies 0.26 ± 0.05 V from that of the stack with no layer, for an unknown cause. So the zero of these shifts is unsure by about that much, and those from the blank were mostly more negative than the measured ones.", "threshold_shift_of_all_cells_V": {"mean": -1.208, "standard_error": 0.083, "cells": 128, "mean_from_the_stack_with_no_layer": -0.944}, "r2SCAN": {"vacuum_step_hafnia_less_silica_eV": -0.378, "slab_gap_eV": 3.724, "highest_filled_state_shares": {"O": 0.93, "Si": 0.01, "Hf": 0.03, "Ba": 0.03, "Po": 0.01}, "lowest_empty_state_shares": {"O": 0.49, "Si": 0.01, "Hf": 0.07, "Ba": 0.04, "Po": 0.39}, "threshold_shift_V": -1.299, "largest_force_left_eV_per_angstrom": 0.65, "dopants": {"Ba": {"effective_coordination_number": 5.4, "oxygen_bond_angstrom": 2.721, "share_of_its_oxygens_on_Si": 0.52, "share_of_its_oxygens_on_Hf": 0.44}, "Po": {"effective_coordination_number": 3.33, "oxygen_bond_angstrom": 2.04, "share_of_its_oxygens_on_Si": 0.0, "share_of_its_oxygens_on_Hf": 0.71}}, "Si_O_Si_bridges": 44, "oxygens_on_one_Si": 8, "O_O_bonds": 0}, "structure_from_the_learned_potentials": {"cell_angstrom": [10.5, 10.5, 30.0], "elements": "O O O O Si O O Si Si Si O O Si O O O O Si Si O O O O O Si Si O Si O O O O O Si Si Si O Si Si Si Si O O O O O O Si O O O O O O O O O O Si Si Si O O Si O O Si O O O Si O O O Hf O O Hf O O O Hf O O Hf O Hf Hf O O O O Hf Hf Hf O O O Hf Hf O O O O O O O Hf Hf Hf Hf O O Hf Hf O O O O Hf O O Hf Hf O Hf O Hf O O O Hf O O O O O O Hf O O O O O O Ba Po O O O O Ba O O Ba Po O Ba O Ba O Ba", "tags": "010010111110011101101110100110101000000001110010011010100001000001101110212112121222212221121112211222222211111112221111121121121212121222221211111111111111111111", "positions_angstrom": [[6.782, 2.084, 7.633], [9.005, 8.017, 10.999], [2.41, 1.189, 8.43], [6.141, 0.869, 5.393], [2.742, 4.075, 14.046], [6.708, 7.78, 6.661], [6.251, 4.721, 12.468], [8.456, 2.662, 10.982], [0.238, 4.438, 9.727], [6.79, 9.152, 13.775], [1.24, 3.159, 9.662], [4.824, 8.987, 5.514], [7.979, 6.825, 7.079], [2.114, 9.3, 9.508], [7.017, 3.349, 10.437], [8.301, 8.24, 13.556], [10.348, 5.186, 8.315], [2.755, 9.987, 10.843], [7.89, 7.518, 9.913], [9.706, 1.882, 8.035], [4.305, 9.475, 10.952], [5.636, 8.078, 13.994], [0.831, 5.476, 10.863], [5.014, 4.557, 7.83], [5.885, 9.749, 10.862], [10.426, 5.354, 6.699], [1.465, 5.712, 6.247], [0.471, 5.818, 12.403], [2.007, 9.725, 12.213], [2.702, 5.34, 8.525], [9.467, 3.82, 10.462], [10.083, 3.88, 6.143], [8.447, 2.378, 12.533], [9.359, 0.531, 8.87], [7.016, 2.098, 6.02], [4.957, 0.007, 6.121], [5.346, 5.989, 5.571], [6.513, 0.741, 8.49], [1.21, 9.049, 8.153], [5.143, 7.518, 6.181], [9.977, 2.309, 6.489], [7.516, 6.01, 10.349], [6.057, 0.685, 10.062], [1.376, 4.987, 13.459], [9.336, 6.486, 6.204], [7.905, 10.429, 8.508], [2.732, 1.168, 10.797], [2.366, 6.455, 7.398], [0.948, 1.643, 6.154], [6.522, 9.991, 12.349], [6.61, 8.511, 10.1], [7.331, 5.355, 7.269], [9.321, 5.851, 12.719], [8.602, 1.874, 5.68], [3.798, 3.343, 9.659], [1.222, 7.476, 7.943], [6.362, 3.542, 5.62], [3.753, 7.246, 7.044], [2.174, 0.802, 6.834], [6.484, 4.869, 10.914], [5.979, 4.816, 6.55], [10.334, 9.829, 8.428], [5.356, 10.391, 7.719], [4.13, 4.898, 9.146], [1.809, 9.721, 6.806], [5.058, 5.503, 10.276], [2.598, 2.281, 9.614], [3.577, 0.885, 6.013], [9.152, 1.208, 10.355], [3.849, 5.152, 14.588], [9.315, 7.521, 12.51], [8.545, 7.534, 8.399], [7.594, 5.661, 22.78], [5.741, 4.489, 20.578], [2.342, 6.78, 23.077], [2.307, 6.949, 20.959], [0.561, 6.995, 18.952], [9.344, 1.528, 23.078], [9.562, 9.48, 20.448], [7.592, 8.187, 22.588], [5.535, 5.664, 16.97], [4.092, 4.196, 24.177], [4.084, 2.939, 22.594], [5.843, 8.152, 24.54], [2.342, 1.531, 23.078], [7.792, 1.989, 18.843], [5.844, 6.778, 23.072], [4.092, 9.445, 24.175], [2.345, 5.346, 24.607], [9.356, 4.213, 20.651], [7.064, 10.121, 15.009], [0.589, 8.186, 22.591], [7.715, 8.349, 20.358], [2.706, 0.56, 19.271], [5.834, 5.821, 18.967], [5.846, 5.344, 24.601], [0.591, 2.937, 22.596], [7.55, 9.793, 18.999], [4.161, 3.159, 20.438], [5.844, 1.529, 23.077], [9.343, 2.901, 24.549], [2.34, 8.153, 24.546], [5.843, 0.093, 24.604], [2.344, 0.095, 24.605], [4.092, 0.414, 22.785], [7.592, 2.936, 22.593], [7.529, 4.602, 18.903], [9.282, 5.619, 19.157], [7.482, 3.183, 20.436], [0.59, 3.078, 20.428], [3.964, 8.319, 20.441], [3.983, 6.988, 19.005], [2.316, 5.709, 17.089], [0.592, 9.442, 24.176], [7.593, 9.441, 24.174], [9.344, 0.091, 24.605], [0.531, 7.243, 15.444], [2.098, 9.427, 20.34], [5.868, 7.417, 20.796], [9.148, 0.607, 19.244], [9.268, 6.954, 20.895], [7.594, 0.412, 22.787], [2.286, 5.69, 19.186], [4.087, 4.303, 16.579], [9.342, 8.15, 24.543], [0.572, 8.182, 20.536], [3.973, 2.006, 18.802], [7.594, 4.195, 24.174], [0.542, 4.419, 18.766], [9.342, 5.344, 24.603], [5.835, 1.94, 20.967], [0.594, 4.193, 24.18], [2.42, 1.732, 20.963], [5.842, 2.904, 24.545], [4.402, 9.892, 19.372], [0.594, 0.41, 22.786], [0.595, 5.659, 22.787], [2.342, 2.903, 24.55], [9.345, 6.778, 23.074], [4.084, 8.189, 22.591], [9.34, 1.731, 20.965], [4.092, 5.663, 22.786], [9.796, 0.106, 17.337], [9.28, 5.846, 17.081], [0.488, 7.477, 12.633], [2.562, 8.427, 14.315], [0.531, 5.377, 16.118], [7.632, 7.092, 18.826], [0.665, 1.516, 19.053], [3.076, 2.952, 12.996], [0.851, 0.136, 14.85], [6.555, 5.824, 14.61], [2.254, 3.446, 15.502], [2.348, 0.138, 17.276], [5.79, 2.247, 13.282], [0.838, 1.224, 16.524], [4.02, 4.497, 18.694], [0.732, 1.486, 12.667], [5.241, 2.92, 15.889], [5.887, 0.82, 17.477], [2.318, 4.24, 20.617], [8.848, 8.463, 16.472]]}, "structure_after_r2SCAN": {"cell_angstrom": [10.5, 10.5, 30.0], "elements": "O O O O Si O O Si Si Si O O Si O O O O Si Si O O O O O Si Si O Si O O O O O Si Si Si O Si Si Si Si O O O O O O Si O O O O O O O O O O Si Si Si O O Si O O Si O O O Si O O O Hf O O Hf O O O Hf O O Hf O Hf Hf O O O O Hf Hf Hf O O O Hf Hf O O O O O O O Hf Hf Hf Hf O O Hf Hf O O O O Hf O O Hf Hf O Hf O Hf O O O Hf O O O O O O Hf O O O O O O Ba Po O O O O Ba O O Ba Po O Ba O Ba O Ba", "tags": "010010111110011101101110100110101000000001110010011010100001000001101110212112121222212221121112211222222211111112221111121121121212121222221211111111111111111111", "positions_angstrom": [[6.782, 2.084, 7.633], [8.907, 8.175, 10.945], [2.41, 1.189, 8.43], [6.141, 0.869, 5.393], [2.623, 4.381, 14.066], [6.708, 7.78, 6.661], [6.287, 4.906, 12.537], [8.413, 2.7, 10.984], [0.217, 4.443, 9.722], [6.799, 9.341, 13.7], [1.235, 3.169, 9.67], [4.824, 8.987, 5.514], [7.979, 6.825, 7.079], [2.069, 9.32, 9.534], [6.966, 3.421, 10.508], [8.35, 8.514, 13.494], [10.348, 5.186, 8.315], [2.73, 10.013, 10.866], [7.837, 7.582, 9.882], [9.706, 1.882, 8.035], [4.269, 9.472, 10.9], [5.733, 8.209, 14.032], [0.772, 5.519, 10.821], [5.014, 4.557, 7.83], [5.837, 9.777, 10.8], [10.426, 5.354, 6.699], [1.465, 5.712, 6.247], [0.373, 5.958, 12.328], [2.056, 9.804, 12.276], [2.702, 5.34, 8.525], [9.436, 3.832, 10.441], [10.083, 3.88, 6.143], [8.441, 2.434, 12.534], [9.359, 0.531, 8.87], [7.016, 2.098, 6.02], [4.957, 0.007, 6.121], [5.346, 5.989, 5.571], [6.513, 0.741, 8.49], [1.21, 9.049, 8.153], [5.143, 7.518, 6.181], [9.977, 2.309, 6.489], [7.488, 6.075, 10.33], [6.011, 0.729, 10.029], [1.206, 5.122, 13.419], [9.336, 6.486, 6.204], [7.905, 10.429, 8.508], [2.759, 1.198, 10.791], [2.366, 6.455, 7.398], [0.948, 1.643, 6.154], [6.491, 10.064, 12.242], [6.525, 8.541, 9.996], [7.331, 5.355, 7.269], [9.238, 6.05, 12.693], [8.602, 1.874, 5.68], [3.799, 3.345, 9.645], [1.222, 7.476, 7.943], [6.362, 3.542, 5.62], [3.753, 7.246, 7.044], [2.174, 0.802, 6.834], [6.475, 4.964, 10.973], [5.979, 4.816, 6.55], [10.334, 9.829, 8.428], [5.356, 10.391, 7.719], [4.13, 4.898, 9.146], [1.809, 9.721, 6.806], [5.028, 5.51, 10.296], [2.596, 2.292, 9.604], [3.577, 0.885, 6.013], [9.109, 1.24, 10.342], [3.616, 5.588, 14.492], [9.3, 7.714, 12.446], [8.545, 7.534, 8.399], [7.306, 6.837, 22.489], [5.51, 5.644, 20.386], [2.054, 7.956, 22.786], [2.041, 8.126, 20.648], [0.286, 8.147, 18.584], [9.056, 2.705, 22.787], [9.29, 10.598, 20.178], [7.304, 9.363, 22.297], [5.203, 6.433, 16.782], [3.804, 5.372, 23.886], [3.796, 4.116, 22.302], [5.555, 9.329, 24.248], [2.054, 2.707, 22.787], [7.473, 3.128, 18.565], [5.556, 7.955, 22.78], [3.804, 10.622, 23.883], [2.057, 6.522, 24.315], [9.093, 5.383, 20.315], [7.04, 10.48, 14.794], [0.302, 9.363, 22.299], [7.436, 9.451, 20.124], [2.393, 1.754, 18.956], [5.545, 6.941, 18.731], [5.558, 6.521, 24.309], [0.303, 4.113, 22.304], [7.125, 11.022, 19.042], [3.895, 4.317, 20.185], [5.556, 2.705, 22.785], [9.056, 4.077, 24.257], [2.052, 9.329, 24.255], [5.555, 1.269, 24.312], [2.056, 1.271, 24.313], [3.804, 1.59, 22.493], [7.304, 4.113, 22.301], [7.231, 5.742, 18.633], [8.967, 6.773, 18.832], [7.201, 4.334, 20.153], [0.292, 4.23, 20.13], [3.665, 9.496, 20.125], [3.684, 8.212, 18.634], [2.18, 6.426, 16.834], [0.305, 10.618, 23.884], [7.306, 10.617, 23.882], [9.056, 1.268, 24.314], [0.53, 7.658, 15.122], [1.786, 10.602, 20.0], [5.553, 8.553, 20.501], [8.796, 1.736, 19.053], [9.031, 8.08, 20.607], [7.306, 1.588, 22.495], [2.042, 6.842, 18.889], [3.896, 4.868, 16.633], [9.054, 9.326, 24.252], [0.296, 9.316, 20.221], [3.628, 3.29, 18.3], [7.307, 5.371, 23.882], [0.258, 5.554, 18.397], [9.054, 6.52, 24.311], [5.515, 3.089, 20.644], [0.306, 5.37, 23.888], [2.185, 2.92, 20.645], [5.554, 4.08, 24.253], [4.083, 11.122, 19.118], [0.306, 1.586, 22.494], [0.307, 6.835, 22.495], [2.054, 4.08, 24.259], [9.057, 7.954, 22.782], [3.796, 9.365, 22.299], [9.034, 2.922, 20.7], [3.804, 6.839, 22.494], [9.347, 1.16, 17.194], [8.994, 6.719, 16.731], [0.467, 7.613, 12.416], [2.954, 8.196, 14.208], [0.328, 5.948, 16.093], [7.385, 8.244, 18.531], [0.344, 2.653, 18.797], [3.022, 3.172, 13.127], [0.32, 0.756, 14.82], [6.746, 5.953, 14.843], [2.154, 3.896, 15.576], [1.912, 1.171, 17.077], [5.723, 2.479, 13.232], [0.402, 2.139, 16.237], [3.798, 5.699, 18.654], [0.702, 1.609, 12.545], [5.229, 3.707, 15.796], [5.664, 1.626, 17.307], [1.974, 5.421, 20.33], [9.205, 9.37, 16.038]]}, "run_times": ["melt and quench of 2 cells with the learned potential PET-MAD, 64 runs (162 atoms): 1,970 to 12,846 s each on 4 vCPUs (AMD EPYC, Intel Xeon).", "r²SCAN relaxation, 128 runs (162 atoms): 371 to 2,532 s each on 16 vCPUs (AMD EPYC, Intel Xeon).", "HSE06 single point, 4 runs (162 atoms): 584 to 1,464 s each on 16 vCPUs (AMD EPYC, Intel Xeon)."]}